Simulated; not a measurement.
{"series": "adsorption of a growth species, as the reaction changes (crystal: GaAs; face: (001)-c(4×4)β; cover: none)", "what_changes": "the reaction", "about": "These values are gathered from the members' own records, and the series may have further members that aren't given here. A pair of members is compared in the methods that have both. The methods disagree on it if two put it in opposite orders, each by more than any stated margin, and it's otherwise too close to tell if one is within that margin. Signs are counted likewise. A percentage is null where the mean size is within the margin. Agreement between methods doesn't show that they're right.", "quantities": [{"quantity": "the adsorption energy, in eV", "methods_and_checks": ["Plane-wave PAW DFT on slabs in the DFT code, with no zero-point terms. A learned potential proposed the structures, r²SCAN+rVV10 converged them, and any other method is a single point on those. This sort of step hasn't been checked against measurements. Where 17 of our saddles' energies from the gas were set against experiments, mostly for small molecules on silicon and metals, r²SCAN+rVV10 was off by 0.38 eV on average (70% of their mean size), and too low in 16. On the same structures the error was 0.30 eV (55%) in rev-vdW-DF2, 0.28 eV (51%) in RPBE. RPBE has no dispersion term, so can put a state that dispersion binds, as it does a large adsorbed molecule, far too high. The methods' agreement is therefore also counted without it."], "members": [{"member": "As₂(g) → As₂*", "note": "Its own record lists a doubt. It opens a bond of the surface's as it binds.", "r²SCAN+rVV10": -1.93, "HSE06-D3(BJ)": -2.34, "rev-vdW-DF2": -1.62, "RPBE": -0.91, "ωB97M-V": -1.8}, {"member": "As₄(g) → As₄*", "r²SCAN+rVV10": -0.58, "HSE06-D3(BJ)": -0.98, "rev-vdW-DF2": -0.55, "RPBE": 0.25, "ωB97M-V": -0.66}, {"member": "GaCH₃(g) → GaCH₃*", "note": "Its own record lists a doubt. It opens a bond of the surface's as it binds.", "r²SCAN+rVV10": -2.24, "HSE06-D3(BJ)": -2.29, "rev-vdW-DF2": -1.72, "RPBE": -1.24, "ωB97M-V": -2.07}, {"member": "GaCl(g) → GaCl*", "note": "Its own record lists a doubt. It opens a bond of the surface's as it binds.", "r²SCAN+rVV10": -1.33, "HSE06-D3(BJ)": -1.41, "rev-vdW-DF2": -0.85, "RPBE": -0.3}, {"member": "InCH₃(g) → InCH₃*", "note": "Its own record lists a doubt. It opens a bond of the surface's as it binds.", "r²SCAN+rVV10": -1.91, "HSE06-D3(BJ)": -2.07, "rev-vdW-DF2": -1.42, "RPBE": -0.84}, {"member": "InCl(g) → InCl*", "note": "Its own record lists a doubt. It opens a bond of the surface's as it binds.", "r²SCAN+rVV10": -1.02, "HSE06-D3(BJ)": -1.21, "rev-vdW-DF2": -0.54, "RPBE": 0.02}, {"member": "P₂(g) → P₂*", "note": "Its own record lists a doubt. It opens a bond of the surface's as it binds.", "r²SCAN+rVV10": -1.42, "HSE06-D3(BJ)": -1.78, "rev-vdW-DF2": -1.18, "RPBE": -0.53}, {"member": "Sb₂(g) → Sb₂*", "note": "Its own record lists a doubt. It opens a bond of the surface's as it binds.", "r²SCAN+rVV10": -2.65, "HSE06-D3(BJ)": -3.18, "rev-vdW-DF2": -2.23, "RPBE": -1.41, "ωB97M-V": -2.75}], "agreement": {"margin": 0.03, "all methods but RPBE": {"on_each_member's_sign": {"agree": 8, "disagree": 0}, "on_each_pair's_order": {"agree": 25, "disagree": 1, "too_close_to_tell": 2}}, "all methods": {"on_each_member's_sign": {"agree": 6, "disagree": 1, "too_close_to_tell": 1}, "on_each_pair's_order": {"agree": 25, "disagree": 1, "too_close_to_tell": 2}}, "HSE06-D3(BJ) against r²SCAN+rVV10": {"on_each_member's_sign": {"agree": 8, "disagree": 0}, "on_each_pair's_order": {"agree": 26, "disagree": 1, "too_close_to_tell": 1}, "mean_difference": -0.272, "mean_absolute_difference_as_percent_of_the_mean_size": 16.7, "mean_absolute_difference_in_changes_between_members_as_percent_of_their_mean_size": 25.8}, "rev-vdW-DF2 against r²SCAN+rVV10": {"on_each_member's_sign": {"agree": 8, "disagree": 0}, "on_each_pair's_order": {"agree": 26, "disagree": 0, "too_close_to_tell": 2}, "mean_difference": 0.371, "mean_absolute_difference_as_percent_of_the_mean_size": 22.7, "mean_absolute_difference_in_changes_between_members_as_percent_of_their_mean_size": 22.9}, "ωB97M-V against r²SCAN+rVV10": {"on_each_member's_sign": {"agree": 4, "disagree": 0}, "on_each_pair's_order": {"agree": 6, "disagree": 0}, "mean_difference": 0.03, "mean_absolute_difference_as_percent_of_the_mean_size": 6.5, "mean_absolute_difference_in_changes_between_members_as_percent_of_their_mean_size": 15.6}, "RPBE against r²SCAN+rVV10": {"on_each_member's_sign": {"agree": 6, "disagree": 1, "too_close_to_tell": 1}, "on_each_pair's_order": {"agree": 27, "disagree": 0, "too_close_to_tell": 1}, "mean_difference": 1.01, "mean_absolute_difference_as_percent_of_the_mean_size": 62.1, "mean_absolute_difference_in_changes_between_members_as_percent_of_their_mean_size": 17.0}}}]}